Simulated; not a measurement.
{"material": "amorphous Ba₀.₆Ti₀.₄O₁.₄ on 4H-SiC", "family": "amorphous insulators on GaN and silicon carbide", "design": {"channel": "4H-SiC", "host": "Ba", "guest": "Ti", "share": 0.4, "nitrogen": 0}, "what": "one periodic stack of amorphous Ba₀.₆Ti₀.₄O₁.₄ and 4H-SiC(0001), with two interfaces", "formula": "Ba22Ti15C120H24O64Si120", "method": "Quenched from the melt with the learned potential PET-MAD, and partly relaxed in r²SCAN with the channel's inner planes held. The barriers use this stack's line-up, HSE06 edges for the channel, and dielectric-dependent PBE0 edges for the vibrating glass. The channel is two mirrored halves, whose backs are capped with hydrogen and face each other across a gap.", "check_against_measurements": {"summary": "Barriers for holes were compared with 18 photoemission values from three groups, mostly of simple oxides on GaN. A change of insulator within one group's values was 0.63 eV off, against 1.03 eV for predicting no change, but among the metal oxides alone it was hardly better than predicting no change. Barriers for electrons failed the same check (1.6 eV off, no better than no change), and oxynitrides, the interface's own dipole and the other properties are unchecked.", "properties": {"barrier for holes": {"bar": "missed, with an error in a change of 0.63 eV, where 0.5 was allowed and predicting no change gives 1.03", "least_change_taken_as_resolved": "0.65 eV"}}, "failed": {"barrier for electrons": "an error in a change of 1.63 eV, against a bar of 0.50 and 1.60 for predicting no change"}}, "known_limit": "Against 12 measured cases on GaN and SiC, ten of this method's conduction edges were within about 0.8 eV, as often high as low. MgO's was about 3 eV too low, and that of an oxide of Al and Ti 1.5 eV too high. So a change in the barrier for electrons between insulators was no better than predicting none.", "caveats": ["By our own rule, a cell is partly crystallised if its cations' strongest Bragg peak is over half a perfect crystal's. Glassy ones have 0.15 to 0.4 of it, and some lie between.", "The hybrid's gaps of these glasses can miss those of real films by about 2 eV either way. Silica's is 9.9 eV against a measured 8.9 (Afanas'ev and Stesmans, 2000), and MgO's barriers on GaN are 2.3 eV for holes and 0.1 for electrons, against a measured 1.2 and 2.8 (Supardan and colleagues, 2019)."], "quench_ps": 13.8, "partly_crystallised": false, "strongest_bragg_peak_of_the_cations": 0.204, "barriers_ev": {"electrons": 1.053, "holes": 1.443}, "r2scan_gap_at_one_k_point_ev": 2.016, "largest_force_left_ev_angstrom": 0.112, "structure_from_learned_potential": {"lattice_angstrom": [[9.228, 5.328, 0.0], [-9.228, 5.328, 0.0], [0.0, 0.0, 48.949]], "sites_fractional": [["Si", 0.002, 0.5093, 0.5611], ["Si", 0.1658, 0.8334, 0.5491], ["Si", 0.0036, 0.001, 0.5614], ["Si", 0.1684, 0.3369, 0.5617], ["Si", 0.3356, 0.6758, 0.5618], ["Si", 0.327, 0.1651, 0.5626], ["Si", 0.5002, 0.5039, 0.5618], ["Si", 0.6674, 0.8338, 0.5609], ["Si", 0.4961, 0.9995, 0.5616], ["Si", 0.6689, 0.3369, 0.5622], ["Si", 0.8294, 0.6658, 0.562], ["Si", 0.8342, 0.1698, 0.5523], ["C", 0.1682, 0.6674, 0.5455], ["C", 0.3331, 0.0028, 0.5467], ["C", 0.1657, 0.1689, 0.5476], ["C", 0.3341, 0.5049, 0.5485], ["C", 0.5029, 0.8379, 0.5476], ["C", 0.498, 0.3333, 0.5493], ["C", 0.6666, 0.6678, 0.5474], ["C", 0.8356, 0.0017, 0.5476], ["C", 0.6645, 0.1672, 0.5476], ["C", 0.8333, 0.5029, 0.5477], ["C", 0.9968, 0.8319, 0.547], ["C", 0.0012, 0.3391, 0.5478], ["Si", 0.1671, 0.6656, 0.5073], ["Si", 0.3346, 0.0018, 0.5077], ["Si", 0.1672, 0.1678, 0.5092], ["Si", 0.3344, 0.501, 0.5095], ["Si", 0.5005, 0.8336, 0.5091], ["Si", 0.4993, 0.3341, 0.5098], ["Si", 0.6656, 0.6656, 0.509], ["Si", 0.8337, 0.9998, 0.5081], ["Si", 0.6656, 0.1667, 0.5082], ["Si", 0.8326, 0.5006, 0.5092], ["Si", 0.998, 0.8326, 0.5077], ["Si", 0.0009, 0.335, 0.5082], ["C", 0.1667, 0.5, 0.4957], ["C", 0.3333, 0.8333, 0.4957], ["C", 0.1667, 1.0, 0.4957], ["C", 0.3333, 0.3333, 0.4957], ["C", 0.5, 0.6667, 0.4957], ["C", 0.5, 0.1667, 0.4957], ["C", 0.6667, 0.5, 0.4957], ["C", 0.8333, 0.8333, 0.4957], ["C", 0.6667, 1.0, 0.4957], ["C", 0.8333, 0.3333, 0.4957], ["C", 0.0, 0.6667, 0.4957], ["C", 0.0, 0.1667, 0.4957], ["Si", 0.1667, 0.5, 0.457], ["Si", 0.3333, 0.8333, 0.457], ["Si", 0.1667, 1.0, 0.457], ["Si", 0.3333, 0.3333, 0.457], ["Si", 0.5, 0.6667, 0.457], ["Si", 0.5, 0.1667, 0.457], ["Si", 0.6667, 0.5, 0.457], ["Si", 0.8333, 0.8333, 0.457], ["Si", 0.6667, 1.0, 0.457], ["Si", 0.8333, 0.3333, 0.457], ["Si", 0.0, 0.6667, 0.457], ["Si", 0.0, 0.1667, 0.457], ["C", 0.1667, 0.6667, 0.4441], ["C", 0.3333, 0.0, 0.4441], ["C", 0.1667, 0.1667, 0.4441], ["C", 0.3333, 0.5, 0.4441], ["C", 0.5, 0.8333, 0.4441], ["C", 0.5, 0.3333, 0.4441], ["C", 0.6667, 0.6667, 0.4441], ["C", 0.8333, 0.0, 0.4441], ["C", 0.6667, 0.1667, 0.4441], ["C", 0.8333, 0.5, 0.4441], ["C", 0.0, 0.8333, 0.4441], ["C", 0.0, 0.3333, 0.4441], ["Si", 0.1667, 0.6667, 0.4055], ["Si", 0.3333, 0.0, 0.4055], ["Si", 0.1667, 0.1667, 0.4055], ["Si", 0.3333, 0.5, 0.4055], ["Si", 0.5, 0.8333, 0.4055], ["Si", 0.5, 0.3333, 0.4055], ["Si", 0.6667, 0.6667, 0.4055], ["Si", 0.8333, 0.0, 0.4055], ["Si", 0.6667, 0.1667, 0.4055], ["Si", 0.8333, 0.5, 0.4055], ["Si", 0.0, 0.8333, 0.4055], ["Si", 0.0, 0.3333, 0.4055], ["C", 1.0, 0.5, 0.3928], ["C", 0.1667, 0.8333, 0.3928], ["C", 0.0, 0.0, 0.3928], ["C", 0.1667, 0.3333, 0.3928], ["C", 0.3333, 0.6667, 0.3928], ["C", 0.3333, 0.1667, 0.3928], ["C", 0.5, 0.5, 0.3928], ["C", 0.6667, 0.8333, 0.3928], ["C", 0.5, 1.0, 0.3928], ["C", 0.6667, 0.3333, 0.3928], ["C", 0.8333, 0.6667, 0.3928], ["C", 0.8333, 0.1667, 0.3928], ["Si", 1.0, 0.5, 0.3541], ["Si", 0.1667, 0.8333, 0.3541], ["Si", 0.0, 0.0, 0.3541], ["Si", 0.1667, 0.3333, 0.3541], ["Si", 0.3333, 0.6667, 0.3541], ["Si", 0.3333, 0.1667, 0.3541], ["Si", 0.5, 0.5, 0.3541], ["Si", 0.6667, 0.8333, 0.3541], ["Si", 0.5, 1.0, 0.3541], ["Si", 0.6667, 0.3333, 0.3541], ["Si", 0.8333, 0.6667, 0.3541], ["Si", 0.8333, 0.1667, 0.3541], ["C", 0.1667, 0.6667, 0.3412], ["C", 0.3333, 0.0, 0.3412], ["C", 0.1667, 0.1667, 0.3412], ["C", 0.3333, 0.5, 0.3412], ["C", 0.5, 0.8333, 0.3412], ["C", 0.5, 0.3333, 0.3412], ["C", 0.6667, 0.6667, 0.3412], ["C", 0.8333, 0.0, 0.3412], ["C", 0.6667, 0.1667, 0.3412], ["C", 0.8333, 0.5, 0.3412], ["C", 0.0, 0.8333, 0.3412], ["C", 0.0, 0.3333, 0.3412], ["H", 0.1667, 0.6667, 0.3194], ["H", 0.3333, 0.0, 0.3194], ["H", 0.1667, 0.1667, 0.3194], ["H", 0.3333, 0.5, 0.3194], ["H", 0.5, 0.8333, 0.3194], ["H", 0.5, 0.3333, 0.3194], ["H", 0.6667, 0.6667, 0.3194], ["H", 0.8333, 0.0, 0.3194], ["H", 0.6667, 0.1667, 0.3194], ["H", 0.8333, 0.5, 0.3194], ["H", 0.0, 0.8333, 0.3194], ["H", 0.0, 0.3333, 0.3194], ["Si", 0.0001, 0.501, 0.0101], ["Si", 0.1637, 0.8349, 0.9979], ["Si", 0.9985, 0.0055, 0.9992], ["Si", 0.1701, 0.3354, 0.0006], ["Si", 0.3268, 0.6629, 0.9987], ["Si", 0.3314, 0.1663, 0.0008], ["Si", 0.4972, 0.5028, 0.9993], ["Si", 0.6604, 0.8365, 0.9979], ["Si", 0.4968, 0.0038, 0.9996], ["Si", 0.6675, 0.3328, 0.9995], ["Si", 0.8337, 0.6721, 0.9986], ["Si", 0.8336, 0.1672, 0.9991], ["C", 0.1654, 0.6701, 0.0135], ["C", 0.3297, 0.9999, 0.0127], ["C", 0.1673, 0.1687, 0.0134], ["C", 0.3327, 0.5016, 0.0134], ["C", 0.4934, 0.8339, 0.0119], ["C", 0.5011, 0.3351, 0.0121], ["C", 0.6649, 0.669, 0.0117], ["C", 0.8301, 0.0008, 0.0124], ["C", 0.6673, 0.1678, 0.0125], ["C", 0.8314, 0.5011, 0.0126], ["C", 0.9996, 0.837, 0.012], ["C", 0.0012, 0.3333, 0.0133], ["Si", 0.168, 0.6689, 0.0523], ["Si", 0.3323, 0.9998, 0.0512], ["Si", 0.1671, 0.1667, 0.0516], ["Si", 0.3341, 0.5007, 0.0514], ["Si", 0.4992, 0.8334, 0.0506], ["Si", 0.4999, 0.3335, 0.0511], ["Si", 0.6664, 0.6679, 0.0506], ["Si", 0.832, 0.9993, 0.0509], ["Si", 0.6663, 0.166, 0.0512], ["Si", 0.8317, 0.5003, 0.0522], ["Si", 1.0, 0.8347, 0.0507], ["Si", 0.0004, 0.332, 0.0525], ["C", 0.1667, 0.5, 0.0642], ["C", 0.3333, 0.8333, 0.0642], ["C", 0.1667, 1.0, 0.0642], ["C", 0.3333, 0.3333, 0.0642], ["C", 0.5, 0.6667, 0.0642], ["C", 0.5, 0.1667, 0.0642], ["C", 0.6667, 0.5, 0.0642], ["C", 0.8333, 0.8333, 0.0642], ["C", 0.6667, 1.0, 0.0642], ["C", 0.8333, 0.3333, 0.0642], ["C", 0.0, 0.6667, 0.0642], ["C", 0.0, 0.1667, 0.0642], ["Si", 0.1667, 0.5, 0.1029], ["Si", 0.3333, 0.8333, 0.1029], ["Si", 0.1667, 1.0, 0.1029], ["Si", 0.3333, 0.3333, 0.1029], ["Si", 0.5, 0.6667, 0.1029], ["Si", 0.5, 0.1667, 0.1029], ["Si", 0.6667, 0.5, 0.1029], ["Si", 0.8333, 0.8333, 0.1029], ["Si", 0.6667, 1.0, 0.1029], ["Si", 0.8333, 0.3333, 0.1029], ["Si", 0.0, 0.6667, 0.1029], ["Si", 0.0, 0.1667, 0.1029], ["C", 0.1667, 0.6667, 0.1158], ["C", 0.3333, 0.0, 0.1158], ["C", 0.1667, 0.1667, 0.1158], ["C", 0.3333, 0.5, 0.1158], ["C", 0.5, 0.8333, 0.1158], ["C", 0.5, 0.3333, 0.1158], ["C", 0.6667, 0.6667, 0.1158], ["C", 0.8333, 0.0, 0.1158], ["C", 0.6667, 0.1667, 0.1158], ["C", 0.8333, 0.5, 0.1158], ["C", 0.0, 0.8333, 0.1158], ["C", 0.0, 0.3333, 0.1158], ["Si", 0.1667, 0.6667, 0.1543], ["Si", 0.3333, 0.0, 0.1543], ["Si", 0.1667, 0.1667, 0.1543], ["Si", 0.3333, 0.5, 0.1543], ["Si", 0.5, 0.8333, 0.1543], ["Si", 0.5, 0.3333, 0.1543], ["Si", 0.6667, 0.6667, 0.1543], ["Si", 0.8333, 0.0, 0.1543], ["Si", 0.6667, 0.1667, 0.1543], ["Si", 0.8333, 0.5, 0.1543], ["Si", 0.0, 0.8333, 0.1543], ["Si", 0.0, 0.3333, 0.1543], ["C", 1.0, 0.5, 0.1671], ["C", 0.1667, 0.8333, 0.1671], ["C", 0.0, 0.0, 0.1671], ["C", 0.1667, 0.3333, 0.1671], ["C", 0.3333, 0.6667, 0.1671], ["C", 0.3333, 0.1667, 0.1671], ["C", 0.5, 0.5, 0.1671], ["C", 0.6667, 0.8333, 0.1671], ["C", 0.5, 1.0, 0.1671], ["C", 0.6667, 0.3333, 0.1671], ["C", 0.8333, 0.6667, 0.1671], ["C", 0.8333, 0.1667, 0.1671], ["Si", 1.0, 0.5, 0.2058], ["Si", 0.1667, 0.8333, 0.2058], ["Si", 0.0, 0.0, 0.2058], ["Si", 0.1667, 0.3333, 0.2058], ["Si", 0.3333, 0.6667, 0.2058], ["Si", 0.3333, 0.1667, 0.2058], ["Si", 0.5, 0.5, 0.2058], ["Si", 0.6667, 0.8333, 0.2058], ["Si", 0.5, 1.0, 0.2058], ["Si", 0.6667, 0.3333, 0.2058], ["Si", 0.8333, 0.6667, 0.2058], ["Si", 0.8333, 0.1667, 0.2058], ["C", 0.1667, 0.6667, 0.2186], ["C", 0.3333, 0.0, 0.2186], ["C", 0.1667, 0.1667, 0.2186], ["C", 0.3333, 0.5, 0.2186], ["C", 0.5, 0.8333, 0.2186], ["C", 0.5, 0.3333, 0.2186], ["C", 0.6667, 0.6667, 0.2186], ["C", 0.8333, 0.0, 0.2186], ["C", 0.6667, 0.1667, 0.2186], ["C", 0.8333, 0.5, 0.2186], ["C", 0.0, 0.8333, 0.2186], ["C", 0.0, 0.3333, 0.2186], ["H", 0.1667, 0.6667, 0.2405], ["H", 0.3333, 0.0, 0.2405], ["H", 0.1667, 0.1667, 0.2405], ["H", 0.3333, 0.5, 0.2405], ["H", 0.5, 0.8333, 0.2405], ["H", 0.5, 0.3333, 0.2405], ["H", 0.6667, 0.6667, 0.2405], ["H", 0.8333, 0.0, 0.2405], ["H", 0.6667, 0.1667, 0.2405], ["H", 0.8333, 0.5, 0.2405], ["H", 0.0, 0.8333, 0.2405], ["H", 0.0, 0.3333, 0.2405], ["Ba", 0.5814, 0.8084, 0.6946], ["O", 0.1655, 0.8255, 0.9652], ["Ba", 0.9849, 0.5388, 0.9443], ["O", 0.1936, 0.2493, 0.9204], ["O", 0.0255, 0.5398, 0.593], ["O", 0.9794, 0.3222, 0.9182], ["Ba", 0.0088, 0.5838, 0.7565], ["O", 0.2727, 0.6002, 0.7725], ["O", 0.498, 0.1302, 0.7703], ["O", 0.7945, 0.4012, 0.8001], ["O", 0.8475, 0.0242, 0.6684], ["O", 0.6787, 0.5541, 0.6446], ["O", 0.86, 0.1916, 0.9666], ["O", 0.8929, 0.0346, 0.9182], ["O", 0.2221, 0.6296, 0.7193], ["Ba", 0.0685, 0.1504, 0.6305], ["Ti", 0.5099, 0.7088, 0.8548], ["O", 0.5521, 0.0334, 0.7132], ["O", 0.0946, 0.5972, 0.8095], ["O", 0.3082, 0.1408, 0.595], ["Ti", 0.1283, 0.6088, 0.6855], ["O", 0.4757, 0.492, 0.9659], ["O", 0.9575, 0.5847, 0.6967], ["O", 0.006, 0.0299, 0.9667], ["O", 0.5274, 0.6865, 0.7453], ["Ti", 0.3035, 0.0041, 0.7799], ["O", 0.7043, 0.0292, 0.7612], ["Ba", 0.0892, 0.9447, 0.9271], ["O", 0.8918, 0.5564, 0.8547], ["O", 0.8245, 0.8087, 0.7054], ["Ba", 0.2821, 0.9789, 0.7014], ["O", 0.1013, 0.1094, 0.7058], ["Ti", 0.9281, 0.4629, 0.8263], ["O", 0.4208, 0.2645, 0.7072], ["O", 0.8381, 0.6613, 0.9662], ["O", 0.5408, 0.2291, 0.8413], ["Ba", 0.8506, 0.2501, 0.691], ["Ti", 0.991, 0.1892, 0.9396], ["Ti", 0.6587, 0.6636, 0.6183], ["O", 0.9216, 0.3062, 0.8429], ["O", 0.4683, 0.6479, 0.8905], ["Ti", 0.0144, 0.6887, 0.881], ["O", 0.0006, 0.979, 0.5933], ["O", 0.067, 0.9264, 0.6604], ["O", 0.68, 0.8334, 0.5937], ["O", 0.8857, 0.6556, 0.9077], ["O", 0.1459, 0.6527, 0.8985], ["O", 0.1788, 0.9104, 0.7527], ["Ba", 0.6241, 0.4363, 0.8745], ["O", 0.5943, 0.9102, 0.8574], ["O", 0.4811, 0.0066, 0.5939], ["Ti", 0.3234, 0.55, 0.7365], ["O", 0.1723, 0.3275, 0.9674], ["Ti", 0.6267, 0.134, 0.7437], ["Ba", 0.868, 0.4806, 0.6322], ["O", 0.2458, 0.7623, 0.6635], ["Ti", 0.956, 0.9558, 0.6848], ["Ba", 0.4902, 0.2776, 0.6325], ["O", 0.3232, 0.6401, 0.8403], ["Ba", 0.18, 0.4425, 0.88], ["Ti", 0.6373, 0.8287, 0.7708], ["Ba", 0.4147, 0.8142, 0.9304], ["Ba", 0.6846, 0.6944, 0.9311], ["Ba", 0.6365, 0.9939, 0.6293], ["O", 0.2553, 0.1258, 0.7936], ["Ba", 0.0349, 0.0656, 0.7582], ["O", 0.2951, 0.6425, 0.9667], ["O", 0.8226, 0.6702, 0.5953], ["Ba", 0.7747, 0.1332, 0.8861], ["O", 0.3174, 0.8807, 0.8057], ["O", 0.4938, 0.0307, 0.9666], ["O", 0.4013, 0.5225, 0.7023], ["O", 0.0792, 0.4474, 0.6664], ["O", 0.1634, 0.3397, 0.5942], ["O", 0.5763, 0.7327, 0.6423], ["O", 0.6908, 0.2367, 0.6547], ["Ti", 0.526, 0.1932, 0.9437], ["O", 0.5096, 0.5189, 0.596], ["Ti", 0.3064, 0.6975, 0.8045], ["Ba", 0.683, 0.5209, 0.6993], ["O", 0.55, 0.1168, 0.9138], ["Ba", 0.672, 0.1059, 0.8135], ["Ti", 0.2885, 0.3108, 0.6993], ["Ba", 0.5299, 0.3765, 0.8011], ["O", 0.7996, 0.8388, 0.7784], ["O", 0.6758, 0.3295, 0.9657], ["O", 0.2843, 0.3044, 0.6625], ["Ti", 0.3343, 0.3231, 0.9457], ["O", 0.4826, 0.3276, 0.9249], ["O", 0.6798, 0.3337, 0.5945], ["Ba", 0.183, 0.8529, 0.616], ["O", 0.11, 0.8786, 0.8752], ["O", 0.6437, 0.8373, 0.9655], ["O", 0.7606, 0.3162, 0.7362], ["O", 0.2177, 0.3568, 0.7381], ["Ba", 0.2999, 0.5398, 0.6324], ["O", 0.3387, 0.1718, 0.9659], ["Ba", 0.3605, 0.9779, 0.8564], ["O", 0.5708, 0.5884, 0.8419], ["O", 0.3281, 0.7008, 0.5936], ["O", 0.5201, 0.7958, 0.8008]]}, "structure_after_r2scan": {"lattice_angstrom": [[9.228, 5.328, 0.0], [-9.228, 5.328, 0.0], [0.0, 0.0, 48.949]], "sites_fractional": [["Si", 0.0029, 0.508, 0.5608], ["Si", 0.1661, 0.8332, 0.5506], ["Si", 0.9977, 0.0029, 0.561], ["Si", 0.1684, 0.3346, 0.5621], ["Si", 0.3369, 0.6711, 0.5612], ["Si", 0.327, 0.1616, 0.5624], ["Si", 0.5015, 0.4998, 0.5614], ["Si", 0.6643, 0.8261, 0.5593], ["Si", 0.5002, 0.9971, 0.5618], ["Si", 0.6719, 0.3356, 0.5619], ["Si", 0.8318, 0.665, 0.5612], ["Si", 0.8338, 0.1678, 0.5522], ["C", 0.1695, 0.6678, 0.5458], ["C", 0.3351, 0.0006, 0.5472], ["C", 0.1656, 0.1672, 0.5477], ["C", 0.3346, 0.5015, 0.5484], ["C", 0.5018, 0.8345, 0.5471], ["C", 0.4989, 0.33, 0.5493], ["C", 0.667, 0.6628, 0.5465], ["C", 0.8311, 0.9987, 0.5464], ["C", 0.6649, 0.1658, 0.5473], ["C", 0.8348, 0.5018, 0.5473], ["C", 0.9981, 0.8342, 0.5475], ["C", 0.0018, 0.3371, 0.5479], ["Si", 0.1673, 0.6662, 0.5075], ["Si", 0.3346, 0.0008, 0.508], ["Si", 0.1673, 0.1675, 0.5093], ["Si", 0.3346, 0.5003, 0.5095], ["Si", 0.5002, 0.8331, 0.5089], ["Si", 0.4995, 0.3334, 0.5099], ["Si", 0.6656, 0.6645, 0.5086], ["Si", 0.8327, 0.9995, 0.5078], ["Si", 0.6656, 0.1661, 0.5082], ["Si", 0.8328, 0.5003, 0.5091], ["Si", 0.9987, 0.8332, 0.508], ["Si", 0.0008, 0.3345, 0.5083], ["C", 0.1667, 0.5, 0.4957], ["C", 0.3333, 0.8333, 0.4957], ["C", 0.1667, 1.0, 0.4957], ["C", 0.3333, 0.3333, 0.4957], ["C", 0.5, 0.6667, 0.4957], ["C", 0.5, 0.1667, 0.4957], ["C", 0.6667, 0.5, 0.4957], ["C", 0.8333, 0.8333, 0.4957], ["C", 0.6667, 1.0, 0.4957], ["C", 0.8333, 0.3333, 0.4957], ["C", 0.0, 0.6667, 0.4957], ["C", 0.0, 0.1667, 0.4957], ["Si", 0.1667, 0.5, 0.457], ["Si", 0.3333, 0.8333, 0.457], ["Si", 0.1667, 1.0, 0.457], ["Si", 0.3333, 0.3333, 0.457], ["Si", 0.5, 0.6667, 0.457], ["Si", 0.5, 0.1667, 0.457], ["Si", 0.6667, 0.5, 0.457], ["Si", 0.8333, 0.8333, 0.457], ["Si", 0.6667, 1.0, 0.457], ["Si", 0.8333, 0.3333, 0.457], ["Si", 0.0, 0.6667, 0.457], ["Si", 0.0, 0.1667, 0.457], ["C", 0.1667, 0.6667, 0.4441], ["C", 0.3333, 0.0, 0.4441], ["C", 0.1667, 0.1667, 0.4441], ["C", 0.3333, 0.5, 0.4441], ["C", 0.5, 0.8333, 0.4441], ["C", 0.5, 0.3333, 0.4441], ["C", 0.6667, 0.6667, 0.4441], ["C", 0.8333, 0.0, 0.4441], ["C", 0.6667, 0.1667, 0.4441], ["C", 0.8333, 0.5, 0.4441], ["C", 0.0, 0.8333, 0.4441], ["C", 0.0, 0.3333, 0.4441], ["Si", 0.1667, 0.6667, 0.4055], ["Si", 0.3333, 0.0, 0.4055], ["Si", 0.1667, 0.1667, 0.4055], ["Si", 0.3333, 0.5, 0.4055], ["Si", 0.5, 0.8333, 0.4055], ["Si", 0.5, 0.3333, 0.4055], ["Si", 0.6667, 0.6667, 0.4055], ["Si", 0.8333, 0.0, 0.4055], ["Si", 0.6667, 0.1667, 0.4055], ["Si", 0.8333, 0.5, 0.4055], ["Si", 0.0, 0.8333, 0.4055], ["Si", 0.0, 0.3333, 0.4055], ["C", 1.0, 0.5, 0.3928], ["C", 0.1667, 0.8333, 0.3928], ["C", 0.0, 0.0, 0.3928], ["C", 0.1667, 0.3333, 0.3928], ["C", 0.3333, 0.6667, 0.3928], ["C", 0.3333, 0.1667, 0.3928], ["C", 0.5, 0.5, 0.3928], ["C", 0.6667, 0.8333, 0.3928], ["C", 0.5, 1.0, 0.3928], ["C", 0.6667, 0.3333, 0.3928], ["C", 0.8333, 0.6667, 0.3928], ["C", 0.8333, 0.1667, 0.3928], ["Si", 1.0, 0.5, 0.3541], ["Si", 0.1667, 0.8333, 0.3541], ["Si", 0.0, 0.0, 0.3541], ["Si", 0.1667, 0.3333, 0.3541], ["Si", 0.3333, 0.6667, 0.3541], ["Si", 0.3333, 0.1667, 0.3541], ["Si", 0.5, 0.5, 0.3541], ["Si", 0.6667, 0.8333, 0.3541], ["Si", 0.5, 1.0, 0.3541], ["Si", 0.6667, 0.3333, 0.3541], ["Si", 0.8333, 0.6667, 0.3541], ["Si", 0.8333, 0.1667, 0.3541], ["C", 0.1667, 0.6667, 0.3412], ["C", 0.3333, 0.0, 0.3412], ["C", 0.1667, 0.1667, 0.3412], ["C", 0.3333, 0.5, 0.3412], ["C", 0.5, 0.8333, 0.3412], ["C", 0.5, 0.3333, 0.3412], ["C", 0.6667, 0.6667, 0.3412], ["C", 0.8333, 0.0, 0.3412], ["C", 0.6667, 0.1667, 0.3412], ["C", 0.8333, 0.5, 0.3412], ["C", 0.0, 0.8333, 0.3412], ["C", 0.0, 0.3333, 0.3412], ["H", 0.1667, 0.6667, 0.3194], ["H", 0.3333, 0.0, 0.3194], ["H", 0.1667, 0.1667, 0.3194], ["H", 0.3333, 0.5, 0.3194], ["H", 0.5, 0.8333, 0.3194], ["H", 0.5, 0.3333, 0.3194], ["H", 0.6667, 0.6667, 0.3194], ["H", 0.8333, 0.0, 0.3194], ["H", 0.6667, 0.1667, 0.3194], ["H", 0.8333, 0.5, 0.3194], ["H", 0.0, 0.8333, 0.3194], ["H", 0.0, 0.3333, 0.3194], ["Si", 0.0003, 0.4993, 0.01], ["Si", 0.1649, 0.8336, 0.9981], ["Si", 0.9994, 0.0029, 0.9992], ["Si", 0.1707, 0.3338, 0.0004], ["Si", 0.3271, 0.6608, 0.9988], ["Si", 0.3323, 0.1643, 0.001], ["Si", 0.4973, 0.4998, 0.9995], ["Si", 0.6615, 0.8324, 0.9975], ["Si", 0.4979, 0.0019, 0.9998], ["Si", 0.6679, 0.3312, 0.9999], ["Si", 0.8365, 0.6702, 0.9986], ["Si", 0.8335, 0.1646, 0.9992], ["C", 0.1657, 0.6682, 0.0134], ["C", 0.331, 0.9984, 0.0128], ["C", 0.1677, 0.167, 0.0133], ["C", 0.3333, 0.5001, 0.0133], ["C", 0.495, 0.8322, 0.0115], ["C", 0.5012, 0.3331, 0.0123], ["C", 0.6663, 0.6664, 0.0114], ["C", 0.8303, 0.9981, 0.0122], ["C", 0.6679, 0.1662, 0.0126], ["C", 0.8319, 0.4994, 0.013], ["C", 0.0007, 0.8357, 0.0121], ["C", 0.0014, 0.3317, 0.0131], ["Si", 0.1677, 0.6684, 0.0522], ["Si", 0.3322, 0.9995, 0.0512], ["Si", 0.1673, 0.1665, 0.0514], ["Si", 0.3341, 0.5003, 0.0513], ["Si", 0.4994, 0.833, 0.0505], ["Si", 0.5, 0.333, 0.0511], ["Si", 0.6667, 0.6674, 0.0504], ["Si", 0.8318, 0.9986, 0.0507], ["Si", 0.6664, 0.1656, 0.0511], ["Si", 0.8318, 0.5, 0.0523], ["Si", 0.0001, 0.8345, 0.0507], ["Si", 0.0004, 0.3319, 0.0524], ["C", 0.1667, 0.5, 0.0642], ["C", 0.3333, 0.8333, 0.0642], ["C", 0.1667, 1.0, 0.0642], ["C", 0.3333, 0.3333, 0.0642], ["C", 0.5, 0.6667, 0.0642], ["C", 0.5, 0.1667, 0.0642], ["C", 0.6667, 0.5, 0.0642], ["C", 0.8333, 0.8333, 0.0642], ["C", 0.6667, 1.0, 0.0642], ["C", 0.8333, 0.3333, 0.0642], ["C", 0.0, 0.6667, 0.0642], ["C", 0.0, 0.1667, 0.0642], ["Si", 0.1667, 0.5, 0.1029], ["Si", 0.3333, 0.8333, 0.1029], ["Si", 0.1667, 1.0, 0.1029], ["Si", 0.3333, 0.3333, 0.1029], ["Si", 0.5, 0.6667, 0.1029], ["Si", 0.5, 0.1667, 0.1029], ["Si", 0.6667, 0.5, 0.1029], ["Si", 0.8333, 0.8333, 0.1029], ["Si", 0.6667, 1.0, 0.1029], ["Si", 0.8333, 0.3333, 0.1029], ["Si", 0.0, 0.6667, 0.1029], ["Si", 0.0, 0.1667, 0.1029], ["C", 0.1667, 0.6667, 0.1158], ["C", 0.3333, 0.0, 0.1158], ["C", 0.1667, 0.1667, 0.1158], ["C", 0.3333, 0.5, 0.1158], ["C", 0.5, 0.8333, 0.1158], ["C", 0.5, 0.3333, 0.1158], ["C", 0.6667, 0.6667, 0.1158], ["C", 0.8333, 0.0, 0.1158], ["C", 0.6667, 0.1667, 0.1158], ["C", 0.8333, 0.5, 0.1158], ["C", 0.0, 0.8333, 0.1158], ["C", 0.0, 0.3333, 0.1158], ["Si", 0.1667, 0.6667, 0.1543], ["Si", 0.3333, 0.0, 0.1543], ["Si", 0.1667, 0.1667, 0.1543], ["Si", 0.3333, 0.5, 0.1543], ["Si", 0.5, 0.8333, 0.1543], ["Si", 0.5, 0.3333, 0.1543], ["Si", 0.6667, 0.6667, 0.1543], ["Si", 0.8333, 0.0, 0.1543], ["Si", 0.6667, 0.1667, 0.1543], ["Si", 0.8333, 0.5, 0.1543], ["Si", 0.0, 0.8333, 0.1543], ["Si", 0.0, 0.3333, 0.1543], ["C", 1.0, 0.5, 0.1671], ["C", 0.1667, 0.8333, 0.1671], ["C", 0.0, 0.0, 0.1671], ["C", 0.1667, 0.3333, 0.1671], ["C", 0.3333, 0.6667, 0.1671], ["C", 0.3333, 0.1667, 0.1671], ["C", 0.5, 0.5, 0.1671], ["C", 0.6667, 0.8333, 0.1671], ["C", 0.5, 1.0, 0.1671], ["C", 0.6667, 0.3333, 0.1671], ["C", 0.8333, 0.6667, 0.1671], ["C", 0.8333, 0.1667, 0.1671], ["Si", 1.0, 0.5, 0.2058], ["Si", 0.1667, 0.8333, 0.2058], ["Si", 0.0, 0.0, 0.2058], ["Si", 0.1667, 0.3333, 0.2058], ["Si", 0.3333, 0.6667, 0.2058], ["Si", 0.3333, 0.1667, 0.2058], ["Si", 0.5, 0.5, 0.2058], ["Si", 0.6667, 0.8333, 0.2058], ["Si", 0.5, 1.0, 0.2058], ["Si", 0.6667, 0.3333, 0.2058], ["Si", 0.8333, 0.6667, 0.2058], ["Si", 0.8333, 0.1667, 0.2058], ["C", 0.1667, 0.6667, 0.2186], ["C", 0.3333, 0.0, 0.2186], ["C", 0.1667, 0.1667, 0.2186], ["C", 0.3333, 0.5, 0.2186], ["C", 0.5, 0.8333, 0.2186], ["C", 0.5, 0.3333, 0.2186], ["C", 0.6667, 0.6667, 0.2186], ["C", 0.8333, 0.0, 0.2186], ["C", 0.6667, 0.1667, 0.2186], ["C", 0.8333, 0.5, 0.2186], ["C", 0.0, 0.8333, 0.2186], ["C", 0.0, 0.3333, 0.2186], ["H", 0.1667, 0.6667, 0.2405], ["H", 0.3333, 0.0, 0.2405], ["H", 0.1667, 0.1667, 0.2405], ["H", 0.3333, 0.5, 0.2405], ["H", 0.5, 0.8333, 0.2405], ["H", 0.5, 0.3333, 0.2405], ["H", 0.6667, 0.6667, 0.2405], ["H", 0.8333, 0.0, 0.2405], ["H", 0.6667, 0.1667, 0.2405], ["H", 0.8333, 0.5, 0.2405], ["H", 0.0, 0.8333, 0.2405], ["H", 0.0, 0.3333, 0.2405], ["Ba", 0.625, 0.7883, 0.6932], ["O", 0.1689, 0.8241, 0.9654], ["Ba", 0.0019, 0.5325, 0.946], ["O", 0.1903, 0.2309, 0.9209], ["O", 0.0311, 0.5418, 0.5925], ["O", 0.9784, 0.3083, 0.9183], ["Ba", 0.04, 0.5346, 0.7572], ["O", 0.3082, 0.5592, 0.7721], ["O", 0.5385, 0.093, 0.7711], ["O", 0.8235, 0.3669, 0.8008], ["O", 0.8907, 0.0084, 0.6685], ["O", 0.6836, 0.5344, 0.6433], ["O", 0.8579, 0.1845, 0.9666], ["O", 0.8909, 0.0207, 0.9186], ["O", 0.2529, 0.5901, 0.7186], ["Ba", 0.1092, 0.1418, 0.6301], ["Ti", 0.5295, 0.6775, 0.8592], ["O", 0.5979, 0.007, 0.7143], ["O", 0.1266, 0.5504, 0.8094], ["O", 0.3067, 0.1316, 0.5949], ["Ti", 0.1531, 0.576, 0.6858], ["O", 0.4758, 0.4847, 0.9661], ["O", 0.9801, 0.5442, 0.6976], ["O", 0.0083, 0.0244, 0.9666], ["O", 0.5651, 0.6577, 0.7445], ["Ti", 0.3425, 0.9633, 0.7796], ["O", 0.7482, 0.9889, 0.7629], ["Ba", 0.0848, 0.9291, 0.927], ["O", 0.9275, 0.523, 0.8559], ["O", 0.8663, 0.7867, 0.7038], ["Ba", 0.3267, 0.9534, 0.7011], ["O", 0.1478, 0.0766, 0.706], ["Ti", 0.9577, 0.4269, 0.8268], ["O", 0.4641, 0.2372, 0.7038], ["O", 0.8477, 0.6591, 0.9663], ["O", 0.5724, 0.1883, 0.8431], ["Ba", 0.8723, 0.2263, 0.6896], ["Ti", 0.9887, 0.175, 0.9404], ["Ti", 0.6706, 0.65, 0.6172], ["O", 0.9465, 0.2679, 0.8429], ["O", 0.4673, 0.6227, 0.8942], ["Ti", 0.0283, 0.6686, 0.8821], ["O", 0.9695, 0.9921, 0.5929], ["O", 0.1038, 0.9058, 0.6583], ["O", 0.6682, 0.8087, 0.5916], ["O", 0.8911, 0.6299, 0.9075], ["O", 0.1634, 0.6435, 0.9003], ["O", 0.2218, 0.8782, 0.7515], ["Ba", 0.6506, 0.3988, 0.8781], ["O", 0.6063, 0.8784, 0.8593], ["O", 0.4963, 0.0017, 0.5946], ["Ti", 0.3611, 0.5173, 0.7356], ["O", 0.1729, 0.3244, 0.9671], ["Ti", 0.6727, 0.0963, 0.7458], ["Ba", 0.8848, 0.4745, 0.6326], ["O", 0.2674, 0.7316, 0.664], ["Ti", 0.9986, 0.9358, 0.6838], ["Ba", 0.5073, 0.2495, 0.6321], ["O", 0.3522, 0.5954, 0.8404], ["Ba", 0.1871, 0.422, 0.8821], ["Ti", 0.6746, 0.7867, 0.7712], ["Ba", 0.4315, 0.8114, 0.9314], ["Ba", 0.683, 0.6684, 0.9317], ["Ba", 0.7019, 0.0032, 0.6239], ["O", 0.291, 0.079, 0.7949], ["Ba", 0.0668, 0.0182, 0.7578], ["O", 0.2946, 0.6392, 0.9667], ["O", 0.831, 0.6692, 0.5946], ["Ba", 0.7777, 0.1176, 0.8863], ["O", 0.3505, 0.8364, 0.8051], ["O", 0.4969, 0.0269, 0.9666], ["O", 0.4458, 0.4943, 0.7027], ["O", 0.1039, 0.4205, 0.6652], ["O", 0.1636, 0.3363, 0.5946], ["O", 0.6061, 0.7363, 0.6415], ["O", 0.718, 0.222, 0.6527], ["Ti", 0.529, 0.1895, 0.9445], ["O", 0.5141, 0.5076, 0.5954], ["Ti", 0.342, 0.654, 0.8046], ["Ba", 0.7101, 0.4968, 0.6988], ["O", 0.5607, 0.1206, 0.9142], ["Ba", 0.7026, 0.0592, 0.8154], ["Ti", 0.3269, 0.2821, 0.6993], ["Ba", 0.5625, 0.33, 0.803], ["O", 0.8336, 0.7852, 0.777], ["O", 0.6771, 0.3293, 0.966], ["O", 0.3173, 0.2897, 0.6628], ["Ti", 0.3341, 0.3159, 0.9458], ["O", 0.4837, 0.3227, 0.925], ["O", 0.6915, 0.3325, 0.5941], ["Ba", 0.2219, 0.8302, 0.6166], ["O", 0.1202, 0.8576, 0.875], ["O", 0.6443, 0.8254, 0.9648], ["O", 0.8094, 0.2763, 0.739], ["O", 0.2582, 0.3232, 0.737], ["Ba", 0.3249, 0.5288, 0.6318], ["O", 0.341, 0.1678, 0.9662], ["Ba", 0.3668, 0.9413, 0.8546], ["O", 0.6102, 0.5696, 0.85], ["O", 0.3329, 0.6888, 0.5935], ["O", 0.5545, 0.7525, 0.801]]}, "definitions": "The barrier for holes is the channel's valence edge less the insulator's, and that for electrons is the insulator's conduction edge less the channel's. By our own rule, the glass's valence edge passes over one filled level for every 20 anions, which in oxides usually puts it 0.2 to 0.7 eV under the highest, and with nitrogen can put it further. Its conduction edge passes over up to as many empty levels that are spread over fewer than ten atoms.", "run_times": ["r²SCAN and HSE06 on the channel's crystal (8 atoms): 8 s on 16 vCPUs (Intel Xeon).", "melt, quench and vibrations of the glass with PET-MAD, 6 runs (96 atoms): 1,860 to 1,978 s each on 4 vCPUs (AMD EPYC).", "r²SCAN relaxation of the glass in the DFT code, 6 runs (96 atoms): 281 to 970 s each on 16 vCPUs (AMD EPYC, Intel Xeon).", "levels of the glass in the DFT code, once with HSE06 and twice with dielectric-dependent PBE0, 6 runs (96 atoms): 340 to 769 s each on 16 vCPUs (AMD EPYC, Intel Xeon).", "melt and quench of the insulator on the channel with PET-MAD, 10 runs (269 atoms): 822 to 2,001 s each on 16 vCPUs (AMD EPYC, Intel Xeon).", "r²SCAN relaxation of the stack in the DFT code, 10 runs (365 atoms): 262 to 728 s each on 16 vCPUs (AMD EPYC, Intel Xeon)."]}